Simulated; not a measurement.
{"formula": "Ti3NbN4", "space_group": "Pm-3m", "property": "core-level shift in X-ray photoemission", "of": {"line": "Nb 3d", "reference": "niobium, in space group 229"}, "method": {"name": "r²SCAN without spin–orbit coupling, with a core electron lifted to the Fermi level on one atom in a supercell of 64 atoms, and the valence electrons relaxed (ΔSCF). Our own script subtracts the reference crystal's result", "program": "VASP 6.6.1", "known_error": "In our tests on 43 lines of metals it missed the measured shifts by 0.3 eV on average, and Pd's and Pt's in intermetallics were about 0.6 too high."}, "notes": ["A positive shift is a higher binding energy than the reference's. The initial-state part is from the level's depth in the ground state, and the screening part is positive where the hole is screened less well than in the reference. Satellites, vibrations and surfaces are left out.", "The level's depth is from the crystal's own cell, and the screening part from two runs of the supercell with the same settings, with the hole and without. There the hole's atom is a species of its own, and the others may have softer PAW files.", "The reference was calculated at its measured structure."], "values": {"binding_energy_from_the_fermi_level_eV": 204.31, "binding_energy_shift_eV": 2.01, "initial_state_part_eV": 2.14, "screening_part_eV": -0.12, "counted_from": "the Fermi level", "reference_counted_from": "the Fermi level"}, "structure": {"cell": {"a": 4.285}, "sites": [["Ti", "3c", 0, 0.5, 0.5], ["Nb", "1a", 0, 0, 0], ["N", "1b", 0.5, 0.5, 0.5], ["N", "3d", 0.5, 0, 0]], "relaxed_in": "r²SCAN", "starting_structure": "an ordered model of a disordered alloy, made by putting other elements into a structure from the Materials Project or the Crystallography Open Database and relaxing it with the learned potential PET-OMat"}, "ground_state": {"method": "r²SCAN", "program": "our DFT code", "energy_above_hull_meV_per_atom": 61, "magnetic_order": "none"}, "run_times": {"this_property": ["VASP, r²SCAN ground state with its core levels, 2 runs: 19 s (1 atom, 23×23×23 k-mesh) and 33 s (8 atoms, 1,024 k-points) on 16 vCPUs (AMD EPYC).", "VASP, r²SCAN ΔSCF core-level binding energy from a ground state and a core-hole run, 2 runs: 7.2 min (27 atoms, 4×4×4 k-mesh) and 11 min (64 atoms, 54 k-points) on 16 vCPUs (AMD EPYC).", "Together these used 5.1 vCPU-hours.", "Its runs, timed or not, include those on its reference."]}}